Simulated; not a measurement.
{"series": "recombinative desorption, as the crystal changes (reaction: Br* + H* → HBr(g); face: (001)-2×1; cover of the other sites: none; site: neighbouring atoms of two dimers in one row)", "what_changes": "the crystal", "about": "These values are gathered from the members' own records, and the series may have further members that aren't given here. A pair of members is compared in the methods that have both. The methods disagree on it if two put it in opposite orders, each by more than any stated margin, and it's otherwise too close to tell if one is within that margin. Signs are counted likewise. A percentage is null where the mean size is within the margin. Agreement between methods doesn't show that they're right.", "quantities": [{"quantity": "the largest rise on the whole way from the reactants to the products, any desorption included, in eV", "methods_and_checks": ["Plane-wave PAW DFT on slabs in the DFT code, with no zero-point terms. A learned potential proposed the structures, r²SCAN+rVV10 converged them, and any other method is a single point on those. This sort of step missed our check against measurements. Against 6 measured barriers to the desorption of H₂ from Si, Ge and diamond, and of HCl and HBr from Ge, with zero-point terms added and the lowest of our mechanisms for each, r²SCAN+rVV10 was off by 0.33 eV on average (15% of their mean size), and too high in 4. On the same structures the error was 0.34 eV (15%) in HSE06-D3(BJ), 0.43 eV (19%) in rev-vdW-DF2, 0.49 eV (21%) in RPBE. Of 8 differences over 0.3 eV between those cases, r²SCAN+rVV10 had the right sign in 8, and was off by 0.63 eV (39%) on average. Most of the references rest on desorption peaks with an assumed prefactor, and are uncertain by about 15%. The largest misses, on diamond, are each for one mechanism. RPBE has no dispersion term, so can put a state that dispersion binds, as it does a large adsorbed molecule, far too high. The methods' agreement is therefore also counted without it."], "members": [{"member": "Ge, at neighbouring atoms of two dimers in one row (Ge–Br and Ge–H)", "note": "No saddle was found.", "r²SCAN+rVV10": 1.97, "HSE06-D3(BJ)": 1.94, "rev-vdW-DF2": 1.64, "RPBE": 1.29}, {"member": "Si, at neighbouring atoms of two dimers in one row (Si–Br and Si–H)", "note": "No saddle was found.", "r²SCAN+rVV10": 2.86, "HSE06-D3(BJ)": 2.78, "rev-vdW-DF2": 2.41, "RPBE": 2.07}], "agreement": {"margin": 0.03, "all methods but RPBE": {"on_each_member's_sign": {"agree": 2, "disagree": 0}, "on_each_pair's_order": {"agree": 1, "disagree": 0}}, "all methods": {"on_each_member's_sign": {"agree": 2, "disagree": 0}, "on_each_pair's_order": {"agree": 1, "disagree": 0}}, "HSE06-D3(BJ) against r²SCAN+rVV10": {"on_each_member's_sign": {"agree": 2, "disagree": 0}, "on_each_pair's_order": {"agree": 1, "disagree": 0}, "mean_difference": -0.055, "mean_absolute_difference_as_percent_of_the_mean_size": 2.3, "mean_absolute_difference_in_changes_between_members_as_percent_of_their_mean_size": 5.6}, "rev-vdW-DF2 against r²SCAN+rVV10": {"on_each_member's_sign": {"agree": 2, "disagree": 0}, "on_each_pair's_order": {"agree": 1, "disagree": 0}, "mean_difference": -0.39, "mean_absolute_difference_as_percent_of_the_mean_size": 16.1, "mean_absolute_difference_in_changes_between_members_as_percent_of_their_mean_size": 13.5}, "RPBE against r²SCAN+rVV10": {"on_each_member's_sign": {"agree": 2, "disagree": 0}, "on_each_pair's_order": {"agree": 1, "disagree": 0}, "mean_difference": -0.735, "mean_absolute_difference_as_percent_of_the_mean_size": 30.4, "mean_absolute_difference_in_changes_between_members_as_percent_of_their_mean_size": 12.4}}}, {"quantity": "the reaction energy, in eV", "methods_and_checks": ["Plane-wave PAW DFT on slabs in the DFT code, with no zero-point terms. A learned potential proposed the structures, r²SCAN+rVV10 converged them, and any other method is a single point on those. This sort of step missed our check against measurements. Against 6 measured barriers to the desorption of H₂ from Si, Ge and diamond, and of HCl and HBr from Ge, with zero-point terms added and the lowest of our mechanisms for each, r²SCAN+rVV10 was off by 0.33 eV on average (15% of their mean size), and too high in 4. On the same structures the error was 0.34 eV (15%) in HSE06-D3(BJ), 0.43 eV (19%) in rev-vdW-DF2, 0.49 eV (21%) in RPBE. Of 8 differences over 0.3 eV between those cases, r²SCAN+rVV10 had the right sign in 8, and was off by 0.63 eV (39%) on average. Most of the references rest on desorption peaks with an assumed prefactor, and are uncertain by about 15%. The largest misses, on diamond, are each for one mechanism. RPBE has no dispersion term, so can put a state that dispersion binds, as it does a large adsorbed molecule, far too high. The methods' agreement is therefore also counted without it."], "members": [{"member": "Ge, at neighbouring atoms of two dimers in one row (Ge–Br and Ge–H)", "r²SCAN+rVV10": 1.97, "HSE06-D3(BJ)": 1.94, "rev-vdW-DF2": 1.64, "RPBE": 1.29}, {"member": "Si, at neighbouring atoms of two dimers in one row (Si–Br and Si–H)", "r²SCAN+rVV10": 2.86, "HSE06-D3(BJ)": 2.78, "rev-vdW-DF2": 2.41, "RPBE": 2.07}], "agreement": {"margin": 0.03, "all methods but RPBE": {"on_each_member's_sign": {"agree": 2, "disagree": 0}, "on_each_pair's_order": {"agree": 1, "disagree": 0}}, "all methods": {"on_each_member's_sign": {"agree": 2, "disagree": 0}, "on_each_pair's_order": {"agree": 1, "disagree": 0}}, "HSE06-D3(BJ) against r²SCAN+rVV10": {"on_each_member's_sign": {"agree": 2, "disagree": 0}, "on_each_pair's_order": {"agree": 1, "disagree": 0}, "mean_difference": -0.055, "mean_absolute_difference_as_percent_of_the_mean_size": 2.3, "mean_absolute_difference_in_changes_between_members_as_percent_of_their_mean_size": 5.6}, "rev-vdW-DF2 against r²SCAN+rVV10": {"on_each_member's_sign": {"agree": 2, "disagree": 0}, "on_each_pair's_order": {"agree": 1, "disagree": 0}, "mean_difference": -0.39, "mean_absolute_difference_as_percent_of_the_mean_size": 16.1, "mean_absolute_difference_in_changes_between_members_as_percent_of_their_mean_size": 13.5}, "RPBE against r²SCAN+rVV10": {"on_each_member's_sign": {"agree": 2, "disagree": 0}, "on_each_pair's_order": {"agree": 1, "disagree": 0}, "mean_difference": -0.735, "mean_absolute_difference_as_percent_of_the_mean_size": 30.4, "mean_absolute_difference_in_changes_between_members_as_percent_of_their_mean_size": 12.4}}}]}